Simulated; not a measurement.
{"formula": "Ca2PtIn", "space_group": "Amm2", "property": "plasma frequency and Fermi velocity", "method": {"name": "r²SCAN", "program": "The DFT code and BoltzTraP2 26.3.1", "known_error": "In our tests on 28 metals, its plasma frequencies missed the measured ones by 13% in the median and were mostly too high, most of all in the magnets Fe and FeSn, at 1.7 and 2.6 times the measured."}, "notes": ["BoltzTraP2 interpolated the bands from 335 irreducible k-points. The sums over the Fermi surface are at 300 K, without spin–orbit coupling. The plasma frequency is Drude's, unscreened. All electrons are taken to have one mean free path λ, which isn't calculated. Correlations that make electrons heavier are left out."], "values": {"plasma_frequency_eV": 4.22, "rms_fermi_velocity_1e5_m_per_s": 5.97, "resistivity_times_mean_free_path_1e-16_ohm_m2": 17.4, "lowest_plasma_frequency_eV": 3.01, "highest_plasma_frequency_eV": 5.22, "resistivity_times_mean_free_path_along_best_axis_1e-16_ohm_m2": 12.0, "resistivity_times_mean_free_path_along_worst_axis_1e-16_ohm_m2": 31.7}, "structure": {"cell": {"a": 4.46, "b": 4.295, "c": 11.178}, "sites": [["Ca", "2a", 0, 0, 0], ["Ca", "2b", 0.5, 0, 0.2922], ["Pt", "2a", 0, 0, 0.7211], ["In", "2b", 0.5, 0, 0.5848]], "relaxed_in": "r²SCAN", "starting_structure": "a calculated one from the Alexandria database"}, "ground_state": {"method": "r²SCAN", "program": "dft", "energy_above_hull_meV_per_atom": 104, "magnetic_order": "none"}, "notes_on_the_results": {"notes": ["The plasma frequency is 5.22 eV along a, 4.15 along b and 3.01 along c, with a root mean square of 4.22. On their own k-mesh, these sums have 0.51 states per eV and atom at the Fermi level.", "The resistivity times λ is 12.0 × 10⁻¹⁶ Ω m² along a, 17.5 along b and 31.7 along c, with a harmonic mean of 17.4."]}, "run_times": {"this_property": ["r²SCAN single point with band energies, 3 runs (4 atoms, 400 k-points): from 23 s (bands at 335 k-points) to 42 s (bands at 320 k-points) on 4 vCPUs (Intel Xeon), summing to 94 s.", "BoltzTraP2, band interpolation and Boltzmann transport, 2 runs (4 atoms, 4 bands): 8 s (136 irreducible k-points) and 8 s (335 irreducible k-points) on 4 vCPUs (AMD EPYC).", "Together these used 7.3 vCPU-minutes."]}}